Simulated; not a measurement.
{"formula": "In4AsP3", "space_group": "P-43m", "property": "a dopant's or impurity's charge states, levels and formation energy", "of": {"defect": "interstitial K"}, "series": ["Guests between the atoms in In4AsP3 (P-43m)", "K between the atoms in different crystals"], "results": {"r²SCAN+rVV10": {"method": {"name": "r²SCAN+rVV10 supercell at one k-point, searched from several starting structures in PBEsol, corrected for its size, and set against HSE06's band edges, with the energies of the states that are stable or nearly so from a larger supercell of 96 atoms at four k-points", "program": "VASP 6.6.1 for the supercells and the alignment of the band edges, and our DFT code for the host's permittivities, gap in HSE06 and competing phases, with our own scripts for the search, the relaxations and the size correction", "known_error": "As it's run here, against 10 measured levels of interstitials (all in Si or Ge), this method was 0.08 eV off on average, or 7% of the gap (18% at worst), where guessing mid-gap is 27% off. Any that it didn't find in the gap (2) count as at its edge. That passed our mark. The tests of the method as it's run here weren't blind: the calculation, and our rules for which values count, were refined after results on those cases had been seen, though nothing was fitted to them. Formation energies were checked only for 8 interstitial 3d metals in Si, and were 0.43 eV (16%) from measured ones on average, and mostly too low.", "formation_energies": "They are VASP's, all lowered by 0.01 eV, which is our DFT code's difference from it on single points at a charge of +1, each with its own elements. That is because VASP's PAW files here are lighter."}, "values": {"host_band_gap_in_HSE06_eV": 1.15, "stable_charges": [1, 0], "transition_levels": [{"charges": "+1/0", "rests_on": "a hydrogen-like model with r²SCAN's band mass", "above_valence_band_eV": 1.14, "below_conduction_band_eV": 0.01, "kind": "shallow donor"}], "formation_energy_with_fermi_level_at_valence_band_top_eV": {"+1": 1.47, "0": 2.61}, "formation_energy_with_fermi_level_in_mid_gap_eV": 2.05, "growth_for_these_energies": {"favours_the_defect": "most", "chemical_potentials_from_elements_at_0_K_eV": {"K": -0.99}, "in_equilibrium_with": ["solid InAs from the Materials Project", "solid KInAs from Alexandria"]}}, "bader_charges": {"method": "Bader's partition of r²SCAN+rVV10's density in our DFT code, on VASP's structures and spins, in units of e. They are usually much smaller than formal charges.", "by_the_cell's_charge": {"+1": {"guest": 0.65, "nearest_neighbours": [{"element": "In", "count": 4, "mean_charge": 0.89, "in_the_perfect_crystal": 0.93}, {"element": "As", "count": 2, "mean_charge": -0.88, "in_the_perfect_crystal": -0.86}, {"element": "P", "count": 4, "mean_charge": -0.99, "in_the_perfect_crystal": -0.96}]}}}, "second_code": {"method": "Our DFT code repeated the stable states in r²SCAN+rVV10 as single points on VASP's structures and spins, with its own PAW files and its own energies of the elements. It then searched each for a lower electronic state, with the spin free and the atoms held. The structures, the band edges, any change in a larger supercell and any hydrogen-like estimate are taken from the first calculation, so those aren't checked.", "formation_energy_from_the_elements_in_mid_gap": {"VASP_eV": 1.07, "dft_eV": 1.06, "difference_as_percent": -1.3}, "search_by_charge": {"+1": "It found no state more than 0.05 eV lower."}}}, "HSE06": {"method": {"name": "HSE06 supercell at one k-point, with the atoms relaxed from where r²SCAN+rVV10 left them after a search in PBEsol, and corrected for its size, with r²SCAN+rVV10's changes of energy in a larger supercell of 96 atoms at four k-points", "program": "Our DFT code, after the semilocal runs in VASP 6.6.1, with our own scripts for the search, the relaxations and the size correction", "known_error": "As it's run here, against 9 measured levels of interstitials (all in Si or Ge), this method was 0.13 eV off on average, or 12% of the gap (28% at worst), where guessing mid-gap is 26% off. Any that it didn't find in the gap (2) count as at its edge. That missed our pass mark, since it lacked over a fifth of the levels. It gave no value for 1 more. The tests of the method as it's run here weren't blind: the calculation, and our rules for which values count, were refined after results on those cases had been seen, though nothing was fitted to them."}, "values": {"host_band_gap_eV": 1.15, "stable_charges": [1, 0], "transition_levels": [{"charges": "+1/0", "rests_on": "a hydrogen-like model with r²SCAN's band mass", "above_valence_band_eV": 1.15, "below_conduction_band_eV": 0.0, "kind": "shallow donor"}]}}, "DD-RSH-CAM": {"method": {"name": "DD-RSH-CAM supercell at one k-point, with the atoms relaxed from where r²SCAN+rVV10 left them after a search in PBEsol, and corrected for its size, with r²SCAN+rVV10's changes of energy in a larger supercell of 96 atoms at four k-points", "program": "Our DFT code, after the semilocal runs in VASP 6.6.1, with our own scripts for the search, the relaxations and the size correction", "known_error": "As it's run here, against 9 measured levels of interstitials (all in Si or Ge), this method was 0.23 eV off on average, or 20% of the gap (54% at worst), and mostly too high, where guessing mid-gap is 26% off. Any that it didn't find in the gap (2) count as at its edge. That missed our pass mark, since it lacked over a fifth of the levels. It gave no value for 1 more. The tests of the method as it's run here weren't blind: the calculation, and our rules for which values count, were refined after results on those cases had been seen, though nothing was fitted to them."}, "values": {"host_band_gap_eV": 1.18, "stable_charges": [1, 0], "transition_levels": [{"charges": "+1/0", "rests_on": "a hydrogen-like model with r²SCAN's band mass", "above_valence_band_eV": 1.18, "below_conduction_band_eV": 0.0, "kind": "shallow donor"}]}}}, "agreement": "The functionals r²SCAN+rVV10, HSE06 and DD-RSH-CAM agree that this defect can turn positive (a donor level), and that it is stable at a charge of +1 and 0. A level counts here however deep it is, and needn't dope the crystal. The one level that can be compared is (+1/0): r²SCAN+rVV10, HSE06 and DD-RSH-CAM make it shallow by the same hydrogen-like model, and differ by 1% of the gap. These results aren't independent: the hybrids start from r²SCAN+rVV10's structures and spins, or from each other's, and try no other charge, and r²SCAN+rVV10 takes HSE06's band edges.", "formation_energy_from_the_elements_in_mid_gap": {"about": "The guest comes from its element at 0 K, and any atom that it replaces returns to its own, so no compound limits their chemical potentials. The Fermi level is in the middle of HSE06's gap, and each method has its own lowest charge there. The elements have r²SCAN's structures and magnetic orders in each method, but for weak moments and moves worth under 0.05 eV, and any change that r²SCAN found in a larger supercell is added in each. Unless it's noted otherwise, the r²SCAN and rev-vdW-DF2 values are VASP's, shifted by our DFT code's difference from it on single points in r²SCAN. The HSE06 value comes from the same code and supercells as its levels, with no dispersion forces. The rev-vdW-DF2 value comes from single points in VASP on r²SCAN's structures and spins, at each charge within 0.5 eV of the lowest in r²SCAN. HSE06's and rev-vdW-DF2's formation energies haven't been checked against measurements.", "r²SCAN+rVV10": {"program": "VASP, shifted towards our DFT code", "charge": 1, "energy_eV": 1.06}, "HSE06": {"program": "our DFT code", "charge": 1, "energy_eV": 1.46, "by_charge_with_fermi_level_at_valence_band_top_eV": {"+1": 0.89}}, "rev-vdW-DF2": {"program": "VASP, shifted towards our DFT code", "charge": 1, "energy_eV": 1.11}, "agreement": {"on_the_sign": "they agree", "spread_eV": 0.4, "spread_as_percent_of_the_mean_size": 33}}, "explaining_quantities": {"about": "These are for the first supercell, and the charges that came out stable, except those whose energy is only an estimate. Each functional relaxes from the last one's structure, and stops once it's predicted to gain under 8 meV more (16 in r²SCAN, after its first step), so distances may be a few hundredths of an Å off its own minimum, or still the last one's. One k-point can split bonds that should be equal, by as much as 6% for a soft centre in a narrow gap, and so a splitting of that size doesn't show a real distortion. A guest's move off its site may be false too. Orbitals are Kohn–Sham ones at the supercell's one k-point, which misses the band edges, and count from that functional's own valence-band top with no correction for the cell's charge, so they aren't transition levels. The nearest atoms needn't all be bonded.", "host_band_edges_on_r²SCAN+rVV10's_structure_with_the_mean_potentials_aligned": {"r²SCAN+rVV10": {"valence_band_top_eV": 0.0, "conduction_band_bottom_eV": 0.81}, "HSE06": {"valence_band_top_eV": -0.21, "conduction_band_bottom_eV": 0.93}}, "host_static_permittivity_in_r²SCAN_principal_values": [13.2, 13.2, 13.2], "r²SCAN+rVV10": {"moments_and_shares": "within VASP's atomic spheres", "by_charge": {"+1": {"nearest_atoms_Å": {"In": [2.88, 2.88, 2.88, 2.88], "P": [2.97, 2.98, 2.98, 2.99], "As": [3.0, 3.0]}, "largest_move_of_a_host_atom_Å": 0.3, "the_cell's_moment_μB": 0, "highest_filled_orbital": {"eV": -0.63, "percent_on_the_guest": 0}, "lowest_empty_orbital": {"eV": 1.96, "percent_on_the_guest": 1}}}}, "HSE06": {"moments_and_shares": "Hirshfeld's and Voronoi's, in our DFT code", "by_charge": {"+1": {"no_atom_moved_in_this_functional": true, "nearest_atoms_Å": {"In": [2.88, 2.88, 2.88, 2.88], "P": [2.97, 2.98, 2.98, 2.99], "As": [3.0, 3.0]}, "largest_move_of_a_host_atom_Å": 0.3, "the_cell's_moment_μB": 0, "highest_filled_orbital": {"eV": -0.67, "percent_on_the_guest": 0}, "lowest_empty_orbital": {"eV": 2.38, "percent_on_the_guest": 1}}}}, "DD-RSH-CAM": {"moments_and_shares": "Hirshfeld's and Voronoi's, in our DFT code", "by_charge": {"+1": {"nearest_atoms_Å": {"In": [2.89, 2.89, 2.89, 2.89], "P": [2.96, 2.96, 2.96, 2.97], "As": [2.99, 2.99]}, "largest_move_of_a_host_atom_Å": 0.32, "the_cell's_moment_μB": 0, "highest_filled_orbital": {"eV": -0.65, "percent_on_the_guest": 0}, "lowest_empty_orbital": {"eV": 2.42, "percent_on_the_guest": 1}}}}}, "structure": {"host": {"relaxed_in": "r²SCAN+rVV10", "relaxed_by": "our DFT code", "cell": {"a": 5.934}, "sites": [["In", "4e", 0.2539, 0.2539, 0.2539], ["As", "1a", 0, 0, 0], ["P", "3c", 0, 0.5, 0.5]], "starting_structure": "an ordered model of a disordered alloy, made by putting other elements into a structure from the Materials Project or the Crystallography Open Database and relaxing it with the learned potential PET-OMat"}, "defect_in_r²SCAN+rVV10": {"supercell_vectors_Å": [[-5.934, -5.934, 5.934], [-5.934, 5.934, 5.934], [-5.934, 0.0, -11.868]], "the_16_nearest_atoms_from_the_guest_by_charge_Å": {"+1": [["In", 1.63, 1.69, -1.67], ["In", -1.65, -1.67, -1.67], ["In", 1.65, -1.66, 1.68], ["In", -1.63, 1.69, 1.67], ["P", 0.0, -2.97, 0.0], ["P", -0.03, 0.03, -2.98], ["P", 0.03, 0.03, 2.98], ["P", 0.0, 2.99, 0.0], ["As", 3.0, 0.03, 0.02], ["As", -3.0, 0.03, -0.01], ["In", 1.42, -1.46, -4.43], ["In", -1.42, -1.46, 4.44], ["In", -1.47, 4.43, -1.51], ["In", 1.47, 4.42, 1.51], ["In", 1.43, -4.46, -1.48], ["In", -1.43, -4.46, 1.48]]}}}, "notes": {"on all the methods": ["Charges from +3 to −1 were calculated, in a supercell of 48 atoms whose images lie 10.3 Å apart. There, at one mean-value k-point, away from Γ, VASP relaxed 44 defect structures with PBEsol, and then, with r²SCAN+rVV10, the best at each charge that the defect held. A relaxation stops, often at its first step in the second functional, once it is predicted to gain under 4 meV more in the first or 8 meV in the second (16 after its first step), and that gain is counted. One that runs out of steps may have up to 50 meV left. The size correction (after Kumagai and Oba) uses a static permittivity of 13.2. Of the structures in PBEsol, 24 began from random places, at a charge of +1. An earlier best structure at each such charge was also relaxed further in PBEsol, towards a tolerance of 0.2 meV. Where PBEsol left other forms near the best there, the lowest few were relaxed in r²SCAN+rVV10 too. That stage found no clearly lower state that is counted.", "Only its likeliest places and some random ones were calculated, so a lower one may have been missed.", "A guest that takes a host atom's site, and leaves that atom between the others, can count as this defect too, but the search often misses such forms. The values aren't compared with those of the two as separate defects, which may cost less.", "Only the nearest neighbours are listed, so longer bonds may be left out.", "Every value leaves out spin–orbit coupling, which in r²SCAN+rVV10 narrows the host's gap by 0.05 eV (6%).", "The host was relaxed with its symmetry kept. On a coarser k-mesh that both codes took, VASP's gap with the supercell's PAW files differs from our DFT code's in HSE06 by −0.004 eV (−0.3%), and in DD-RSH-CAM by −0.033 eV (−2.8%).", "DD-RSH-CAM's share of exact exchange comes from the electronic permittivity in r²SCAN, and wasn't made self-consistent. Fitted to the screening in the random-phase approximation on r²SCAN's bands, its inverse range is 1.20 Å⁻¹.", "The search can still miss a lower structure. In 91 settled defects of a random sample, twelve further random starting structures at each charge that they held lowered the least energy at some Fermi level by over 0.1 eV in 11, in r²SCAN's first supercell. The median of those falls was 0.4 eV (17% of the gap), and the largest 1.9 eV. Counting unstable charges too, 27 of 424 states fell by over 0.1 eV. This record's search had one more round than was tested there, and how often that still misses a structure wasn't measured.", "To scale any error here, 0.1 eV is 8.7% of this crystal's gap in HSE06. The tests and other runs of ours that the methods' notes cite mostly used earlier builds of the programs."], "on r²SCAN+rVV10": ["Aligned by the mean electrostatic potential, HSE06's valence-band top lies 0.21 eV below r²SCAN+rVV10's, and its conduction-band bottom 0.12 eV above r²SCAN+rVV10's, whose gap is 0.81 eV with the supercell's settings. Unless it is said below, a deep level stays put while those edges move, so its depth changes by that edge's shift.", "With r²SCAN+rVV10, VASP also relaxed the states that are stable or nearly so in a larger supercell, of 96 atoms whose images lie 14.5 Å apart, and corrected them likewise. That changed their energies by +0.02 eV at +1. In that cell they and the perfect crystal were last relaxed with four k-points in place of one, which by itself changed their energies by up to 0.01 eV. The results include those changes, while the structures are the first cell's. Any other charge takes the change of the nearest one that was repeated. Counting from the valence-band top, the first cell alone gave (+1/0) shallow, under 0.01 eV from the conduction-band bottom by a hydrogen-like model.", "The level (+1/0) is shallow: no deeper state of its electron was found by a search that began in PBEsol, and a hydrogen-like model with a calculated band mass of 0.083 free-electron masses binds it by under 0.01 eV.", "At a charge of +1, it has 4 In at 2.88 Å, 4 P at 2.98 Å and 2 As at 3.00 Å.", "These energies put the crystal 4 meV per atom above its competing phases of other formulas, which is within the functional's error, so it is taken as level with them, which narrows the chemical potentials' range or fixes them. From its element at 0 K, whatever else that would form, it costs 0.99 eV less.", "With the Fermi level at the valence-band top, the formation energy is 5.16 eV at a charge of −1. By these runs that charge is never stable, and in a larger cell the defect may not keep it.", "The chemical potentials rest on energies at 0 K in r²SCAN+rVV10, by our DFT code, of the elements, the host and any competing phases, each relaxed within its symmetry and searched for lower magnetic states in small cells. Those phases were picked from lists of known and predicted crystals by earlier calculations and learned potentials' estimates, so one may have been missed. Unmeasured cells that seem to be only the host with a little of the guest weren't counted.", "The potentials depend on a compound of which our lists have no measured structure. If it isn't really so stable, the defect would usually cost less."], "on HSE06": ["Our DFT code then relaxed the perfect cell and three of the defect's structures in HSE06, on the same lattice but without dispersion forces. The perfect cell's atoms hardly moved. The valence-band top and the gap of 1.15 eV are HSE06's by our DFT code for the crystal's own cell, whose atoms were relaxed likewise, but on a k-mesh and with its symmetry kept. That hardly changed the gap.", "At each structure's end our DFT code searched for a lower electronic state, with the net spin free. The atoms were held in that search, so it can miss a state that is lower only once they have moved. For the states that count it found none more than 0.03 eV lower.", "With r²SCAN+rVV10, VASP also relaxed the states that are stable or nearly so in a larger supercell, of 96 atoms whose images lie 14.5 Å apart, and corrected them likewise. That changed their energies by +0.02 eV at +1. In that cell they and the perfect crystal were last relaxed with four k-points in place of one, which by itself changed their energies by up to 0.01 eV. HSE06 wasn't run in that cell, and its energies at those charges are given the same changes. Any other charge takes the change of the nearest one that was repeated.", "As the Fermi level rises through the gap, the defect's charge goes from +1 to 0. (+1/0) is shallow: no deeper state of its electron was found, and a hydrogen-like model with a calculated band mass of 0.083 free-electron masses binds it by under 0.01 eV. No negative state was found to be stable in the gap.", "Counting from the valence-band top, the study from r²SCAN+rVV10's energies, in the same gap, has (+1/0) shallow, under 0.01 eV from the conduction-band bottom by a hydrogen-like model.", "At a charge of +1, it has 4 In at 2.88 Å, 4 P at 2.98 Å and 2 As at 3.00 Å.", "The defect's own relaxation in HSE06 gained 0.00 eV at +1, 0.01 eV at 0 and 0.01 eV at −1.", "A shallow level's depth isn't the hybrid's own, since the model takes the mass and permittivity that the study in r²SCAN used."], "on DD-RSH-CAM": ["Our DFT code then relaxed the perfect cell and three of the defect's structures in DD-RSH-CAM, on the same lattice but without dispersion forces. The perfect cell's atoms hardly moved. The valence-band top and the gap of 1.18 eV are DD-RSH-CAM's by our DFT code for the crystal's own cell, whose atoms were relaxed likewise, but on a k-mesh and with its symmetry kept. That hardly changed the gap. DD-RSH-CAM's share of exact exchange falls from 100% at short range to 10% at long range, which is the inverse of the crystal's electronic permittivity, and is half way between at 0.4 Å.", "At each structure's end our DFT code searched for a lower electronic state, with the net spin free. The atoms were held in that search, so it can miss a state that is lower only once they have moved. For the states that count it found none more than 0.03 eV lower.", "With r²SCAN+rVV10, VASP also relaxed the states that are stable or nearly so in a larger supercell, of 96 atoms whose images lie 14.5 Å apart, and corrected them likewise. That changed their energies by +0.02 eV at +1. In that cell they and the perfect crystal were last relaxed with four k-points in place of one, which by itself changed their energies by up to 0.01 eV. DD-RSH-CAM wasn't run in that cell, and its energies at those charges are given the same changes. Any other charge takes the change of the nearest one that was repeated.", "As the Fermi level rises through the gap, the defect's charge goes from +1 to 0. (+1/0) is shallow: no deeper state of its electron was found, and a hydrogen-like model with a calculated band mass of 0.083 free-electron masses binds it by under 0.01 eV. No negative state was found to be stable in the gap.", "Counting from the valence-band top, the study from r²SCAN+rVV10's energies, in HSE06's gap of 1.1 eV, has (+1/0) shallow, under 0.01 eV from the conduction-band bottom by a hydrogen-like model.", "At a charge of +1, it has 4 In at 2.89 Å, 4 P at 2.96 Å and 2 As at 2.99 Å.", "The defect's own relaxation in DD-RSH-CAM gained 0.01 eV at +1, 0.01 eV at 0 and 0.01 eV at −1.", "A shallow level's depth isn't the hybrid's own, since the model takes the mass and permittivity that the study in r²SCAN used."]}, "run_times": ["HSE06 single point, with a search for lower states, in our DFT code (48 atoms): 139 s on 8 vCPUs (AMD EPYC).", "HSE06 relaxation, with a search for lower states, in our DFT code, 4 runs (48 to 49 atoms): 65 to 365 s each on 8 vCPUs (AMD EPYC, Intel Xeon).", "HSE06 band edges of the host in our DFT code (8 atoms): 8 s on 16 vCPUs (AMD EPYC).", "HSE06 relaxation of the host's own cell in our DFT code (8 atoms): 31 s on 8 vCPUs (Intel Xeon).", "HSE06 band edges of the host in our DFT code (8 atoms): 15 s on 8 vCPUs (AMD EPYC).", "DD-RSH-CAM single point, with a search for lower states, in our DFT code (48 atoms): 132 s on 8 vCPUs (AMD EPYC).", "DD-RSH-CAM relaxation, with a search for lower states, in our DFT code, 4 runs (48 to 49 atoms): 64 to 595 s each on 8 vCPUs (AMD EPYC).", "DD-RSH-CAM band edges of the host in our DFT code (8 atoms): 11 s on 16 vCPUs (AMD EPYC).", "DD-RSH-CAM relaxation of the host's own cell in our DFT code (8 atoms): 18 s on 8 vCPUs (AMD EPYC).", "DD-RSH-CAM band edges of the host in our DFT code (8 atoms): 14 s on 8 vCPUs (AMD EPYC).", "HSE06 single point of a reference in our DFT code (1 atoms): 9 s on 8 vCPUs (AMD EPYC).", "r²SCAN+rVV10 single point, with a search for lower states, in our DFT code, 2 runs (48 to 49 atoms): 34 to 59 s each on 8 vCPUs (AMD EPYC, Intel Xeon).", "r²SCAN+rVV10 single point of a reference in our DFT code (1 atoms): 4 s on 8 vCPUs (AMD EPYC)."]}